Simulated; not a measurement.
{"step": "MoO(OH)Br2* → MoO2Br2* + H*", "face": "Mo₃Si(110)", "about": "Part of a network of reactions for the thermal atomic layer deposition of Mo3Si on itself. The slab was cut from the crystal at rev-vdW-DF2's lattice (a = 4.891 Å), and is 6.7 Å thick, with its lowest 44% of atoms held and Si outermost. In rev-vdW-DF2 it had the lowest surface energy of 15 endings of 5 low-index faces that aren't polar, each in its smallest cell, at chemical potentials midway between those of the film's equilibria with its two neighbouring solids. In rev-vdW-DF2's tests of this slab with Cl, CO and an adatom, a finer k-mesh than the energies' moved an energy of adsorption by up to 0.008 eV (0.5%), a wider cell (where the site was the same) by 0.005 eV (0.3%), and more held layers by 0.05 eV (3.1%), where the percentages are of those energies' mean size.", "method": "Plane-wave PAW DFT in our DFT code. rev-vdW-DF2 made the structures and vibrations, from starts that learned potentials proposed, and r²SCAN+rVV10, optB88-vdW and RPBE are single points on those structures. optB88-vdW is close kin to rev-vdW-DF2, so their agreement shows little, and RPBE has no dispersion, so it binds large fragments too weakly. A star marks what is adsorbed. Each fragment is alone in its cell on a clean face, where a film that grows is crowded and rough. Energies are electronic, with no zero-point energy unless they say so. The slab is Mo48Si24, with its lowest 32 atoms held, in a cell of 1.35 nm² by 22.5 Å, with a dipole correction. Its k-mesh is 2×2 shifted for structures and 3×3 shifted for energies, which are extrapolated from a Gaussian smearing of 0.2 eV. Each energy had a search for lower electronic states. rev-vdW-DF2's also tested for a magnet, and the other methods have spin only where it found one. Wavenumbers are with the slab held still, so by the reduced mass the stretch of a bond to one of its atoms is too low, by up to about half where that atom is much the lighter. Reactants and products are each at their lowest found, and apart, from runs that aren't among those timed here. For a metal complex that any cycle doses, a whole silane, H2, O2, O3 and N2O, that is only among the forms in which it lands from the gas. Atoms count as bonded within 1.22 times the sum of their covalent radii plus 0.1 Å, and hollows of different stacking aren't told apart.", "search": "The learned potential PET-MAD began 18 scans and 40 guesses with the bonds half made, and refined the lowest, which it also tried at 24 other places. Another learned potential climbed from 32 copies of the lowest tops. DFT tried 2 of the lowest paths, and a lower one may exist. Moves between sites and conformers are taken to be faster than the step. One calculator jumped between all these structures, which is the likely cause of any warning on its trajectory's energy.", "known_errors": ["Against 15 barriers of small molecules on Ru, Rh, Ir and NiAl, derived from measurements (three are those of functionals that match molecular beams, one of them RPBE), the mean absolute error was 0.41 eV (46% of the mean size) in rev-vdW-DF2, 0.50 (55%) in r²SCAN+rVV10, 0.35 (39%) in optB88-vdW and 0.16 (18%) in RPBE. On average rev-vdW-DF2 put the 7 from the gas 0.56 eV (77%) too low, the 5 splittings on the surface 0.29 eV (31%) too low and the 3 recombinations 0.28 eV (22%) too high. In rev-vdW-DF2, 29 differences between them of over 0.2 eV (0.87 on average) were 58% off, and 86% had the right sign. So rev-vdW-DF2 missed our pass mark (0.2 eV and 25%, with differences under 50% off and 85% right in sign). RPBE met it. Trends between faces are barely tested. No measured case had a halogen, a precursor or a large ligand, or was on Mo or a silicide.", "In all 26 whole reactions that were checked against tabulated enthalpies (of metal halides, carbonyls and RuO₄), all four methods put the way from the gaseous precursor to the film too far uphill, by a mean 1.6 to 1.9 eV a molecule (47% to 57% of the mean size). Their spread doesn't show this error, and how it's shared among the steps is unknown.", "A random 162 steps were searched again on PET-MAD alone, about three times as hard and from another seed. In rev-vdW-DF2 its top was over 0.1 eV lower (about 14% of a typical barrier) in 24, and that much higher in 11. Only 10 of the lower ones were converged saddles that lead to the products, and those were at most 0.5 eV lower.", "As a test of the program alone, VASP made r²SCAN+rVV10 single points on the same structures for 1099 steps of smaller fragments without spin. Its barriers differed from our DFT code's by a mean 0.004 eV (0.6% of their mean size), and by at most 0.03."], "outcome": "The top is a saddle that was converged on DFT's forces, with a negative curvature along its mode. DFT relaxations from its two sides gave the structures before and after it. Those could stop at 0.05 eV/Å, so either may be a shelf and no true minimum.", "top_above_the_reactants_eV": {"rev-vdW-DF2": 1.2, "r²SCAN+rVV10": 1.3, "optB88-vdW": 1.25, "RPBE": 1.37, "range": "0.17 eV, 13% of their mean size (0.10 eV without RPBE)"}, "reaction_energy_eV": {"rev-vdW-DF2": -0.06, "r²SCAN+rVV10": -0.04, "optB88-vdW": -0.05, "RPBE": 0.14, "range": "0.20 eV, of values near zero (0.02 eV without RPBE)", "signs": "differ, but only by RPBE's"}, "rates": {"about": "By transition-state theory, at kT/h over the highest in free energy of the top and the two sides, with no tunnelling, diffusion or count of equivalent paths. Where two fragments meet, a constant is per site, and is to be multiplied by both coverages. The adsorbate's atoms vibrate harmonically on a rigid slab, with imaginary modes and those under 50 cm⁻¹ raised to that, which understates the entropy of what is loosely bound.", "°C": [200, 300, 400], "forward": {"rev-vdW-DF2_zero_point_change_to_the_top_eV": -0.2, "rev-vdW-DF2_prefactor_over_the_top_at_300_°C_per_s": "1.0e+13", "log10_rate_constant_per_s": {"rev-vdW-DF2": [2.3, 4.2, 5.6], "r²SCAN+rVV10": [1.2, 3.3, 4.8], "optB88-vdW": [1.7, 3.8, 5.2], "RPBE": [0.6, 2.8, 4.4], "range": [1.7, 1.4, 1.2], "range_without_RPBE": [1.1, 0.9, 0.8]}}, "backward": {"rev-vdW-DF2_zero_point_change_to_the_top_eV": -0.11, "rev-vdW-DF2_prefactor_over_the_top_at_300_°C_per_s": "2.7e+13", "log10_rate_constant_per_s": {"rev-vdW-DF2": [1.0, 3.2, 4.8], "r²SCAN+rVV10": [0.2, 2.6, 4.3], "optB88-vdW": [0.6, 2.9, 4.6], "RPBE": [1.4, 3.6, 5.2], "range": [1.2, 1.0, 0.9], "range_without_RPBE": [0.8, 0.6, 0.5]}}}, "in_rev-vdW-DF2": {"apart": {"MoO(OH)Br2*": "Mo to 3 Mo and 2 Si; Br to 1 Mo (×2); O to 1 Si; O to 1 Mo and 1 Si", "MoO2Br2*": "Mo to 3 Mo and 3 Si; Br to 1 Mo (×2); O to 1 Mo and 1 Si (×2)", "H*": "H to 3 Mo"}, "along_the_path": {"before": {"eV_against_the_top_on_the_structures_mesh": -0.96, "parting_O4–H5_Å": 0.98, "bonded": "Mo to 3 Mo and 2 Si; Br to 1 Mo and 1 Si; Br to 1 Mo; O to 1 Si; O to 1 Mo and 1 Si"}, "top": {"eV_against_the_top_on_the_structures_mesh": 0.0, "parting_O4–H5_Å": 1.3, "bonded": "Mo to 3 Mo and 3 Si; Br to 1 Mo (×2); O to 1 Mo and 1 Si (×2); H to 1 Mo"}, "after": {"eV_against_the_top_on_the_structures_mesh": -1.31, "parting_O4–H5_Å": 2.95, "bonded": "Mo to 3 Mo and 3 Si; Br to 1 Mo (×2); O to 1 Mo and 1 Si (×2); H to 1 Mo and 1 Si"}}, "at_the_top": {"bonds_to_the_slab_Å": {"Mo1–Si(s)": [2.39, 3.14, 3.16], "Mo1–Mo(s)": [2.7, 2.85, 2.87], "Br2–Mo(s)": [2.91], "Br3–Mo(s)": [2.89], "O4–Si(s)": [1.75], "O4–Mo(s)": [2.34], "H5–Mo(s)": [2.1], "O6–Si(s)": [1.7], "O6–Mo(s)": [2.22]}, "own_bonds_Å": {"Mo1–Br2": 2.68, "Mo1–Br3": 2.68, "Mo1–O4": 2.19, "Mo1–O6": 2.05}, "bader_charge_e": -2.5, "bader_charges_e": {"Mo1": 0.92, "Br2": -0.48, "Br3": -0.47, "O4": -1.29, "H5": 0.16, "O6": -1.34}, "work_function_eV": {"clean": 4.7, "with_it": 5.05}, "d_band_centre_of_the_bonded_atoms_when_clean_eV": -0.33, "largest_move_of_a_slab_atom_Å": 0.19, "wavenumbers_cm-1": "1430i 61 65 73 86 104 124 185 199 206 227 305 332 461 521 576 608 1016", "structure_Å": "Mo1 0.00 0.00 1.01; Br2 -0.72 2.35 2.10; Br3 2.46 0.08 2.07; O4 -2.10 -0.57 1.27; H5 -2.71 -1.68 0.99; O6 0.16 -2.04 1.17; Mo(s) -0.87 0.90 -1.55; Mo(s) 1.16 -0.52 -1.56; Mo(s) -1.26 -1.83 -0.52; Si(s) 1.25 1.75 -0.04; Si(s) 1.21 -2.75 0.04; Si(s) -2.96 0.28 0.00; Mo(s) -0.49 3.61 -0.51; Mo(s) 3.57 0.72 -0.51"}}, "run_times": ["a search for a fragment's poses with the learned potential PET-MAD (78 atoms): 806 s on 16 vCPUs (AMD EPYC).", "a search for a step's saddles with the learned potential PET-MAD (78 atoms): 1,528 s on 16 vCPUs (AMD EPYC).", "rev-vdW-DF2 search for a saddle and its ends in our DFT code, with the learned potential PET-MAD choosing the steps (78 atoms): 901 s on 16 vCPUs (AMD EPYC).", "rev-vdW-DF2 relaxation of a slab in our DFT code (72 atoms): 31 s on 16 vCPUs (AMD EPYC).", "rev-vdW-DF2 single point on a slab in our DFT code, with a search for lower electronic states, 3 runs (72 to 78 atoms): 19 to 477 s each on 16 vCPUs (AMD EPYC).", "r²SCAN+rVV10 single point on a slab in our DFT code, with a search for lower electronic states, 2 runs (72 to 78 atoms): 95 to 220 s each on 16 vCPUs (AMD EPYC).", "optB88-vdW single point on a slab in our DFT code, with a search for lower electronic states, 2 runs (72 to 78 atoms): 30 to 82 s each on 16 vCPUs (AMD EPYC).", "RPBE single point on a slab in our DFT code, with a search for lower electronic states, 2 runs (72 to 78 atoms): 39 to 58 s each on 16 vCPUs (AMD EPYC).", "searches for saddles and their ends with a learned potential, and not DFT (78 atoms): 16 s on one shared H100.", "rev-vdW-DF2 force constants of an adsorbate by finite differences in our DFT code (78 atoms): 765 s on 16 vCPUs (AMD EPYC)."]}